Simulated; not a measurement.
{"formula": "CaMoO4", "space_group": "C2/m", "property": "surface energy and band edges", "of": {"face": "(1 1 0)", "termination": "O, with O at 0.25 Å and Ca at 0.57 Å beneath it as cut"}, "method": {"name": "r²SCAN on a slab, with HSE06 for the band edges that are marked so", "program": "dft", "known_error": "In our tests on ten faces, ionisation energies were on average 0.4 eV off in HSE06 and 0.8 in r²SCAN, and up to 1.1 and 1.7 too low (MgO), and seven faces' affinities 0.3 and 0.4 eV off on average, and up to 0.9 and 1.2; the surface energy is untested."}, "notes": ["The band edges are the crystal's own, and leave out the face's states in the gap.", "The cut breaks 7.3 Ca–O (2.37 to 2.45 Å) bonds per nm², for the two new faces together.", "The slab is bare and stoichiometric. A learned potential (PET-OMat) chose its cut and starting positions, from which r²SCAN relaxed it, with its middle held. A reconstruction may have been missed.", "The remaining notes are on the crystal's structure and ground state.", "In a wide-gap oxide of Ti, V, Nb, Ta, Mo or W, the gap in r²SCAN is typically 0 to 15% below the measured edge of absorption, by our tests."], "caution": "Some of these results are doubtful; see the notes after them.", "values": {"surface_energy_J_per_m2": 0.27, "ionisation_energy_eV": 7.06, "electron_affinity_eV": 2.64, "ionisation_energy_hse06_eV": 7.81, "electron_affinity_hse06_eV": 2.29, "gap_at_face_eV": 4.27, "filled_surface_states_above_valence_top_eV": 0.15, "tensile_surface_stress_averaged_over_directions_N_per_m": 0.6, "outer_atoms_move_out_from_slab_middle_A": {"O": -0.12}}, "structure": {"cell": {"a": 10.997, "b": 10.059, "c": 7.465, "beta": 103.58}, "sites": [["Ca", "4g", 0, 0.1879, 0], ["Ca", "4i", 0.2117, 0, 0.3663], ["Mo", "4h", 0, 0.25, 0.5], ["Mo", "4i", 0.2684, 0, 0.9029], ["O", "4i", 0.1453, 0, 0.0316], ["O", "4i", 0.202, 0, 0.6658], ["O", "8j", 0.0445, 0.1551, 0.3218], ["O", "8j", 0.1272, 0.3491, 0.6037], ["O", "8j", 0.1418, 0.3566, 0.0397]], "relaxed_in": "r²SCAN", "starting_structure": "a guess, made by putting other elements into another crystal's structure, and relaxing or resizing it with learned potentials", "slab": {"atoms": 72, "thickness_A": 22.0, "surface_cell": {"a": 7.45, "b": 7.47, "gamma": 100.0}}}, "ground_state": {"method": "r²SCAN", "program": "dft", "energy_above_hull_meV_per_atom": 70, "magnetic_order": "none"}, "notes_on_the_results": {"notes": ["The surface stress isn't converged with thickness: a thinner slab gives 0.9 N/m.", "The remaining notes are on the crystal's structure and ground state.", "The crystal lies 70 meV per atom above another structure of this formula, a measured one (COD 1570754) in space group I4_1/a."]}, "run_times": {"this_property": ["The learned potential PET-OMat, first guess at the structure, which DFT may not use (24 atoms): 10 s on 4 vCPUs (AMD EPYC).", "The learned potential PET-OMat, screening and relaxations of candidate slabs, 4 runs: from 2.4 min (at most 128 atoms, 1 face) to 12 min (at most 128 atoms, 12 faces) on 16 vCPUs (AMD EPYC), summing to 28 min.", "r²SCAN relaxation in a fixed cell, 6 runs (cell with vacuum): from 31 s (72 atoms, 6 k-points, 6 steps) to 58 s (72 atoms, 9 k-points, 5 steps) on 16 vCPUs (AMD EPYC), summing to 4.2 min.", "r²SCAN single point, 9 runs (cell with vacuum): from 13 s (48 atoms, 4 k-points) to 40 s (72 atoms, 9 k-points) on 16 vCPUs (AMD EPYC), summing to 3.7 min.", "r²SCAN single point, 4 runs: from 14 s (24 atoms, 36 k-points) to 33 s (48 atoms, 4 k-points, cell with vacuum) on 4 vCPUs (AMD EPYC), summing to 84 s.", "r²SCAN single point with band energies, 3 runs (cell with vacuum): from 60 s (72 atoms, 9 k-points, bands at 20 k-points) to 88 s (96 atoms, 6 k-points, bands at 17 k-points) on 16 vCPUs (AMD EPYC), summing to 3.7 min.", "r²SCAN single point with band energies (24 atoms, 18 k-points, bands at 1 k-point): 13 s on 4 vCPUs (AMD EPYC).", "HSE06 single point with band energies (24 atoms, 18 k-points, bands at 2 k-points): 34 s on 16 vCPUs (AMD EPYC).", "HSE06 single point, 3 runs (4 k-points, cell with vacuum): from 48 s (48 atoms) to 3.1 min (72 atoms) on 16 vCPUs (AMD EPYC), summing to 4.8 min.", "Together these used 12 vCPU-hours.", "These runs were for 3 cuts of its faces together."]}}